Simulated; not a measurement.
{"formula": "RuSbAs", "space_group": "Pmn2_1", "property": "band gap under pressure", "method": {"name": "r²SCAN, from cells of slightly less and more volume with the shape and atoms relaxed, at 0 K", "program": "dft", "known_error": "In our tests of r²SCAN on nine mostly stiff crystals without moments, the gap's dE/d ln V was on average 1.0 eV from the measured one and its dE/dP 7 meV per GPa, though a soft crystal's error per GPa can be many times that."}, "notes": ["The slopes leave out spin–orbit coupling, which can change them."], "caution": "Some of these results are doubtful; see the notes after them.", "structure": {"cell": {"a": 3.117, "b": 5.703, "c": 6.463}, "sites": [["Ru", "2a", 0, 0.2298, 0], ["Sb", "2a", 0, 0.4205, 0.369], ["As", "2a", 0, 0.066, 0.6432]], "relaxed_in": "r²SCAN", "starting_structure": "a calculated one from the Open Quantum Materials Database"}, "values": {"gap_slope_with_pressure_meV_per_GPa": 0.6, "gap_slope_with_log_volume_eV": -0.09, "least_direct_gap_slope_with_log_volume_eV": -0.8, "hydrostatic_bulk_modulus_GPa": 140}, "ground_state": {"method": "r²SCAN", "program": "dft", "energy_above_hull_meV_per_atom": 23, "band_gap_eV": 0.41, "band_gap_with_spin_orbit_eV": 0.37, "magnetic_order": "none"}, "notes_on_the_results": {"notes": ["With 2% less and more volume (steps of 0.02 in ln V), and the shape and atoms relaxed, the pressure changes by +2.93 and −2.66 GPa, which is a bulk modulus of 140 GPa. Each 1% of volume changes a by 0.46%, b by 0.25% and c by 0.30%.", "The r²SCAN gap changes by +2 meV when squeezed and by −1 meV when stretched, so dE/d ln V is −0.09 eV and dE/dP is 0.6 meV per GPa.", "The least direct gap changes by +15 meV when squeezed and by −17 meV when stretched, so its dE/d ln V is −0.80 eV and its dE/dP is 5.7 meV per GPa.", "A slope of under 1 eV in the volume is within the method's error, so even its sign is unsure.", "The remaining notes are on the crystal's structure and ground state.", "In r²SCAN, a gap as narrow as this crystal's is often half the real one, or less."]}, "run_times": {"this_property": ["r²SCAN relaxation in a fixed cell, 6 runs (6 atoms, 360 k-points): from 17 s (1 step) to 37 s (5 steps) on 4 vCPUs (AMD EPYC), summing to 2.8 min.", "r²SCAN single point with band energies, 3 runs (6 atoms, bands at 72 k-points): from 13 s (192 k-points) to 14 s (200 k-points) on 4 vCPUs (AMD EPYC), summing to 41 s.", "Together these used 14 vCPU-minutes."]}}